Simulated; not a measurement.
{"formula": "Sr4Ca3Pd2", "space_group": "C2/m", "property": "magnetic ground state among collinear orders", "method": {"name": "r²SCAN", "program": "dft", "known_error": "On metals with no moment on V to Ni or in an f shell in our tests, it told rightly whether a magnet has a net moment or is an antiferromagnet in 4 of 7, gave moments to 7 of 18 that have no magnetic order, and made weak magnets' moments several times too large. Its competing phases and elements may have used any of our builds. Put on one zero, their energies agreed within 0.13 meV per atom in nine of ten, but about one magnetic run in fifty ended in another state."}, "notes": ["The moments are spins alone, and a site's is that within a sphere whose radius is about 0.4 of its atom's shortest bond.", "A label such as Sr2 counts that element's sites, in the structure's order."], "caution": "Some of these results are doubtful; see the notes after them.", "structure": {"cell": {"a": 18.358, "b": 4.174, "c": 9.934, "beta": 114.82}, "sites": [["Sr", "4i", 0.2275, 0, 0.1414], ["Sr", "4i", 0.3712, 0, 0.6142], ["Ca", "2a", 0, 0, 0], ["Ca", "4i", 0.074, 0, 0.7097], ["Pd", "4i", 0.3926, 0, 0.0664]], "relaxed_in": "r²SCAN", "starting_structure": "a calculated one from the Alexandria database"}, "values": {"magnetic_order": "antiferromagnetic", "kind_of_order_is_decided_in_this_method": true, "net_moment_μB_per_formula_unit": 0.0, "site_moments_μB": {"Sr2": [0.06, -0.06]}}, "ground_state": {"method": "r²SCAN", "program": "dft", "energy_above_hull_meV_per_atom": 41}, "notes_on_the_results": {"notes": ["By their coarse meshes of k-points, the list's energies can be several meV off.", "Spins are parallel out to 4.17 Å, and opposed in all of the Sr2–Sr2 pairs at 4.56 Å and in all at 6.04 Å. The spins form alternating (100) layers, 4.0 to 4.3 Å apart. Only some starts reach its moments, and DFT often gives such a metal moments that the real one lacks, so this one's may not be real.", "This is the lowest state found from seven collinear starts. The list's distances and energies, per magnetic atom, are from rougher runs with fewer k-points, on the structure relaxed from parallel spins. With the two compared states relaxed and with the full k-points, this state lies 19.8 meV per magnetic atom below the state without moments. The atoms that count as magnetic here are half of the Sr."]}}